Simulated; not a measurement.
{"formula": "ZnO", "space_group": "P6_3mc", "property": "point defect", "of": {"defect": "S on O's site", "site": ["O", "2b", "1/3", "2/3", 0.292]}, "method": {"name": "r²SCAN supercell at one k-point, searched from several starting structures in PBEsol, corrected for its size, and set against HSE06's band edges", "program": "VASP 6.6.1, with our DFT code for the band edges and the permittivity, and pydefect 0.10.1 for the correction"}, "notes": ["An electron that might trap itself beside it wasn't sought. Only the nearest neighbours are listed, so longer bonds may be left out.", "The remaining notes are on the crystal's structure and ground state.", "A crystal with this formula and space group has been made, but this one began from another, predicted structure, and needn't have the same arrangement of atoms.", "The gap of an oxide of Zn, Cd, In or tetravalent Sn in r²SCAN is often half the real one."], "caution": "Some of these results are doubtful; see the notes after them.", "values": {"stable_charges": null, "transition_levels": null, "formation_energy_with_fermi_level_at_valence_band_top_eV": null, "formation_energy_with_fermi_level_in_mid_gap_eV": null}, "structure": {"cell": {"a": 3.224, "c": 15.732}, "sites": [["Zn", "2a", 0, 0, 0], ["Zn", "2b", "1/3", "2/3", 0.1665], ["Zn", "2b", "1/3", "2/3", 0.8333], ["O", "2a", 0, 0, 0.1252], ["O", "2b", "1/3", "2/3", 0.292], ["O", "2b", "1/3", "2/3", 0.9588]], "relaxed_in": "r²SCAN", "starting_structure": "a calculated one from the Open Quantum Materials Database"}, "ground_state": {"method": "r²SCAN", "program": "our DFT code", "energy_above_hull_meV_per_atom": 6, "magnetic_order": "none"}, "notes_on_the_results": {"notes": ["Charges from +2 to −2 were calculated, in a supercell of 108 atoms whose images lie 9.7 Å apart. There, at one mean-value k-point, away from Γ, VASP relaxed 17 defect structures with PBEsol, and then, with r²SCAN, the best at each charge that the defect held. A relaxation stops, often at its first step in the second functional, once it is predicted to gain under 4 meV more in the first or 8 meV in the second, and that gain is counted. One that runs out of steps may have up to 50 meV left. The size correction (after Kumagai and Oba) uses a static permittivity of 9.1 to 9.4 by axis. Of three sites it is on the one that is lowest at a charge of 0, by 0.03 and 0.04 eV in PBEsol. Its other charges were started only there, and on another site its levels may differ.", "The band edges are HSE06's, by our DFT code, 2.4 eV apart. Aligned by the mean electrostatic potential, HSE06's valence-band top lies 0.91 eV below r²SCAN's, and its conduction-band bottom 0.37 eV above r²SCAN's, whose gap is 1.16 eV with the supercell's settings. Unless it is said below, a deep level stays put while those edges move, so its depth changes by that edge's shift.", "The defect's levels aren't settled, since the search for a trapped hole found only one that has at most a quarter of its orbital on any one atom, and whose depth this method can't give.", "What follows is what came out all the same, and none of it is settled. As the Fermi level rises through the gap, the defect's charge goes from +2 to 0. (+2/0) lies 0.18 eV above the valence-band top and 2.26 eV below the conduction-band bottom. It takes more than one electron at once, and there the charge +1 lies at most 0.18 eV higher (which is what a free hole adds to the charge of 0), so the size of any negative U isn't known.", "At a charge of 0, it has 4 Zn at 2.22 Å, where O had 4 Zn at 1.97 Å. At a charge of +2, it has 1 O at 1.75 Å, where O had 4 Zn at 1.97 Å (of which 4 Zn are now 2.31 to 2.73 Å away), and lies 0.6 Å off the site, and one O atom has moved 0.9 Å towards the defect's site.", "Formation energy, not settled: 0.93 eV with the Fermi level in mid-gap (0.57 eV at the valence-band top and 0.93 eV at the conduction-band bottom), under the conditions of growth that favour the defect most, with chemical potentials, counted from the elements at 0 K, of −0.56 eV for S and −1.86 eV for O, in equilibrium with solid ZnS from the Materials Project.", "That near the valence-band top, and at so high a charge, (+2/0) may not lie in the gap at all, given the error of the correction for the cell's size. (+2/0) lies inside r²SCAN's own valence band, and is in the gap only if it really stays put while that edge moves to HSE06's.", "These further numbers aren't settled. At a charge of +1 the search for a trapped hole found one that is bound by 0.27 eV, but only 18% of it lies on its leading atom. The distortion that traps the hole costs 0.30 eV, so that its light would peak at 1.86 eV.", "The remaining notes are on the crystal's structure and ground state.", "The crystal lies 6 meV per atom above another structure of this formula, a measured one (COD 2300450) in space group P6_3mc too but with its atoms arranged differently."], "on_the_method": {"known_error": "This sort of defect wasn't checked systematically, but donors' levels deeper than 0.1 eV were 0.4 eV from measured ones on average, and anion vacancies' 0.6 eV; formation energies were 0.5 eV off for Schottky and Frenkel pairs, nearly all in halides, and a like calculation of neutral oxygen vacancies was 0.8 eV off."}}, "run_times": {"this_property": ["Our DFT code, r²SCAN single point (12 atoms, 98 k-points): 8 s on 4 vCPUs (AMD EPYC).", "Our DFT code, HSE06 single point (12 atoms, 162 k-points): 40 s on 16 vCPUs (AMD EPYC).", "Our DFT code, r²SCAN single point with band energies (12 atoms, 162 k-points, bands at 4 k-points): 9 s on 4 vCPUs (AMD EPYC).", "Our DFT code, r²SCAN DFPT Γ-point phonons, permittivity and Born charges with their ground state (12 atoms, 200 k-points, 675-point k-mesh for the density and further k-points of its own for the field's response): 90 s on 16 vCPUs (AMD EPYC).", "pydefect, finite-size charge corrections, 19 runs: 2 to 8 s each on 4 vCPUs (AMD EPYC), summing to 74 s.", "Its runs, timed or not, include those on the perfect crystal, and any on an element, but not those behind its hull of competing phases."]}}